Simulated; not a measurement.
{"formula": "CsLa2CuSe3S", "space_group": "Cmcm", "property": "relaxed structure and formation energy", "method": {"name": "r²SCAN+rVV10", "program": "dft"}, "notes": ["A learned potential took the relaxation's first steps, and DFT finished it. No distortion of lower symmetry was looked for, except any that an order of spins or orbitals brings, so the crystal may be unstable against one.", "The hull is built from a list of measured and predicted phases of these elements, in the same method. Most of those were relaxed by a learned potential and then loosely by DFT, which in a few left the potential's cell as it was.", "In our tests the cohesive energies of 22 transition metals missed by 0.4 eV per atom on average, and a compound carries its elements' errors in proportion.", "A label such as Se1 counts that element's sites, in the structure's order.", "Our list of phases has no other structure of this formula, so none was compared.", "r²SCAN+rVV10 puts Cu's and Ag's filled d levels too high, so such a compound's gap is typically 0.6 to 1.1 eV too narrow, and can close."], "values": {"formation_energy_eV_per_atom": -1.864, "energy_above_hull_meV_per_atom": 11, "cohesive_energy_eV_per_atom": 4.93, "band_gap_eV": 1.22, "gap_is_direct": false, "least_direct_gap_eV": 1.24, "density_g_per_cm3": 5.3, "volume_Å3_per_atom": 29.12, "magnetic_order": "none", "dimensions_of_bonding": 3, "is_polar": false, "nearest_neighbours_Å": {"Cu–S": 2.43, "Cu–Se": 2.46, "La–S": 2.81, "La–Se": 2.96, "Cs–S": 3.47}, "neighbours": {"Cs": "2 S at 3.47 Å, 6 Se (4 at 3.60 and 2 at 3.92 Å) and 1 Cu at 3.90 Å", "La": "1 S at 2.81 Å, 5 Se (2 at 2.96, 1 at 3.02 and 2 at 3.08 Å) and 2 Cu at 3.48 Å [LaSSe₅ octahedron, angles 84 to 97°]", "Cu": "2 S at 2.43 Å, 2 Se at 2.46 Å and 4 La at 3.48 Å [CuS₂Se₂ tetrahedron, angles 106 to 123°]", "Se1": "4 La at 3.08 Å and 2 Cs at 3.92 Å", "Se2": "1 Cu at 2.46 Å, 3 La (2 at 2.96 and 1 at 3.02 Å) and 2 Cs at 3.60 Å", "S": "2 Cu at 2.43 Å (123° apart), 2 La at 2.81 Å and 2 Cs at 3.47 Å"}, "lowest_mixture_of_other_formulas": [{"formula": "CsLaSe2", "space_group": "R-3m", "share_of_atoms": 0.5, "formation_energy_eV_per_atom": -2.095, "structure_is_by_analogy": true}, {"formula": "LaCuSeS", "space_group": "P2_1/c", "share_of_atoms": 0.5, "formation_energy_eV_per_atom": -1.655, "structure_is_by_analogy": true}], "energy_above_that_mixture_meV_per_atom": 11}, "structure": {"cell": {"a": 4.263, "b": 14.957, "c": 14.619}, "sites": [["Cs", "4c", 0, 0.0956, 0.25], ["La", "8f", 0, 0.3647, 0.064], ["Cu", "4c", 0, 0.8346, 0.25], ["Se", "4a", 0, 0, 0], ["Se", "8f", 0, 0.2631, 0.6143], ["S", "4c", 0, 0.4121, 0.25]], "relaxed_in": "r²SCAN+rVV10", "before_relaxation": {"source": "a calculated one from the Open Quantum Materials Database", "space_group": "Cmcm", "cell": {"a": 4.309, "b": 15.072, "c": 14.679}, "sites": [["Cs", "4c", 0, 0.0981, 0.25], ["La", "8f", 0, 0.3655, 0.064], ["Cu", "4c", 0, 0.8379, 0.25], ["Se", "4a", 0, 0, 0], ["Se", "8f", 0, 0.2608, 0.6129], ["S", "4c", 0, 0.414, 0.25]]}}, "notes_on_the_results": {"notes": ["Through its 5 Se and 1 S, La shares edges with 5 La and 2 Cu, and corners with 3 La (La–S/Se–La 151 to 180°) and 1 Cu. Through its 2 Se and 2 S, Cu shares edges with 4 La, and corners with 2 La and 2 Cu (Cu–S–Cu 123°). That count leaves out Cs.", "The formation energy is relative to bcc Cs, double hcp La, fcc Cu, trigonal Se and orthorhombic S₈.", "No moments survive from a start with parallel spins.", "The band gap is indirect, from the zone-boundary point k = (0, 1, 0.5) to the zone-boundary point k = (0, 1, 0). At their nearest, the two edges' k-points lie 0.21 Å⁻¹ apart. The least direct gap lies at the zone-boundary point k = (0, 1, 0). Here k is in the reciprocal axes of the conventional cell."], "on_the_method": {"known_error": "On compounds with a large volume per atom in our tests, it missed measured formation enthalpies by 0.06 eV per atom and volumes by 1.7% on average. Its competing phases and elements may have used any of our builds. Put on one zero, their energies agreed within 0.13 meV per atom in nine of ten, but about one magnetic run in fifty ended in another state."}}, "run_times": {"relaxation_and_ground_state": ["The learned potential PET-MAD, first guess at the structure, which DFT may not use (16 atoms): 6 s on 4 vCPUs (AMD EPYC).", "r²SCAN+rVV10 single point, 2 runs (16 atoms): 28 s (24 k-points, spin-polarised) and 45 s (80 k-points) on 4 vCPUs (Intel Xeon).", "r²SCAN+rVV10 relaxation (16 atoms, 24 k-points, 6 steps): 16 s on 16 vCPUs (Intel Xeon).", "r²SCAN+rVV10 single point with band energies, 2 runs (16 atoms, 24 k-points): 9 s (bands at 19 k-points) and 46 s (bands at 60 k-points) on 16 vCPUs (Intel Xeon).", "r²SCAN+rVV10 single point with band energies (16 atoms, 24 k-points, bands at 9 k-points): 23 s on 4 vCPUs (Intel Xeon).", "Together these used 26 vCPU-minutes."]}}